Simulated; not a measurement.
{"formula": "Sc3RhAu2", "space_group": "P4/mmm", "property": "relaxed structure and formation energy", "method": {"name": "r²SCAN", "program": "our DFT code", "known_error": "On alloys and other crystals with few anions or none in our tests, it missed measured formation enthalpies by 0.05 eV per atom and volumes by 1.5% on average. Its competing phases and elements may have used any of our builds. Put on one zero, their energies agreed within 0.13 meV per atom in nine of ten, but about one magnetic run in fifty ended in another state."}, "notes": ["A learned potential took the relaxation's first steps, and DFT finished it. No distortion of lower symmetry was looked for, except any that an order of spins or orbitals brings, so the crystal may be unstable against one.", "The values with spin–orbit coupling rest on a further run, with no atom moved. All the others leave it out. In our tests on six compounds, our DFT code and VASP differed by 0.01 eV per atom on average in the coupling's effect on the formation energy.", "The hull is built from a list of measured and predicted phases of these elements, in the same method. Most of those were relaxed by a learned potential and then loosely by DFT, which in a few left the potential's cell as it was.", "In our tests the cohesive energies of 22 transition metals missed by 0.4 eV per atom on average, and a compound carries its elements' errors in proportion.", "The states at the Fermi level are averaged over about 0.1 eV.", "A label such as Sc1 counts that element's sites, in the structure's order.", "The formation energy is relative to hcp Sc (ferromagnetic in r²SCAN, unlike the real metal; the moments lower that metal by about 40 meV per Sc atom), fcc Rh and fcc Au.", "Our list of phases has no other structure of this formula, so none was compared."], "structure": {"cell": {"a": 3.294, "c": 10.19}, "sites": [["Sc", "1a", 0, 0, 0], ["Sc", "2g", 0, 0, 0.3454], ["Rh", "1d", 0.5, 0.5, 0.5], ["Au", "2h", 0.5, 0.5, 0.1745]], "relaxed_in": "r²SCAN", "before_relaxation": {"source": "a calculated one from the Alexandria database", "space_group": "P4/mmm", "cell": {"a": 3.348, "c": 10.06}, "sites": [["Sc", "1a", 0, 0, 0], ["Sc", "2g", 0, 0, 0.3457], ["Rh", "1d", 0.5, 0.5, 0.5], ["Au", "2h", 0.5, 0.5, 0.1731]]}}, "values": {"formation_energy_eV_per_atom": -0.912, "energy_above_hull_meV_per_atom": 20, "cohesive_energy_eV_per_atom": 4.97, "band_gap_eV": 0.0, "states_at_fermi_level_per_eV_per_atom": 0.59, "unenhanced_sommerfeld_coefficient_mJ_per_K2_per_mol_of_atoms": 1.38, "density_g_per_cm3": 9.49, "volume_Å3_per_atom": 18.43, "magnetic_order": "none", "formation_energy_with_spin_orbit_eV_per_atom": -0.934, "band_gap_with_spin_orbit_eV": 0.0, "states_at_fermi_level_with_spin_orbit_per_eV_per_atom": 0.59, "dimensions_of_bonding": 3, "is_polar": false, "nearest_neighbours_Å": {"Sc–Rh": 2.81, "Sc–Au": 2.91}, "neighbours": {"Sc1": "8 Au at 2.93 Å and 6 Sc (4 at 3.29 and 2 at 3.52 Å)", "Sc2": "4 Rh at 2.81 Å, 4 Au at 2.91 Å and 6 Sc (1 at 3.15, 4 at 3.29 and 1 at 3.52 Å)", "Rh": "8 Sc at 2.81 Å, 4 Rh at 3.29 Å and 2 Au at 3.32 Å", "Au": "8 Sc (4 at 2.91 and 4 at 2.93 Å), 4 Au at 3.29 Å and 1 Rh at 3.32 Å"}, "lowest_mixture_of_other_formulas": [{"formula": "ScAu", "space_group": "Cmcm", "share_of_atoms": 0.667, "formation_energy_eV_per_atom": -0.86, "structure_is_by_analogy": true}, {"formula": "ScRh", "space_group": "Pm-3m", "share_of_atoms": 0.333, "formation_energy_eV_per_atom": -1.075, "structure_is_from": "the Materials Project"}], "energy_above_that_mixture_meV_per_atom": 20}, "notes_on_the_results": {"notes": ["The ScAu in the mixture lies 5 meV per atom below a measured form, which is in space group Pm-3m (COD 1510291).", "No lower state came from starting with parallel or opposed spins."]}, "run_times": {"relaxation_and_ground_state": ["The learned potential PET-MAD, first guess at the structure, which DFT may not use (6 atoms): 10 s on 4 vCPUs (AMD EPYC).", "Our DFT code, r²SCAN single point, 10 runs: from 6 s (6 atoms, 288 k-points, light settings) to 26 s (12 atoms, 144 k-points, spin-polarised, light settings) on 4 vCPUs, summing to 2.4 min.", "Our DFT code, r²SCAN relaxation (6 atoms, 324 k-points, 4 steps): 14 s on 4 vCPUs (AMD EPYC).", "Our DFT code, r²SCAN relaxation (6 atoms, 768 k-points, 4 steps): 9 s on 16 vCPUs (AMD EPYC).", "Our DFT code, r²SCAN single point with band energies (6 atoms, 392 k-points, bands at 196 k-points): 21 s on 4 vCPUs (AMD EPYC).", "Our DFT code, r²SCAN single point with density of states (6 atoms, 243 k-points, 1,944-point k-mesh for the density of states): 13 s on 4 vCPUs (AMD EPYC).", "Our DFT code, r²SCAN+SOC single point with density of states (6 atoms, 243 k-points, 1,944-point k-mesh for the density of states): 15 s on 16 vCPUs (AMD EPYC).", "Together these used 20 vCPU-minutes."]}}